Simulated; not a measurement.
{"formula": "Fe2Co3Si", "space_group": "Cmmm", "property": "Bader charges", "method": {"name": "r²SCAN, with Bader's analysis of the density", "program": "our DFT code", "known_error": "In our tests on over 100 crystals, our DFT code's and VASP's mean charges of an element differed by 0.01 e in the median, and by about 0.3 e at most, in perchlorates, where our DFT code's match a calculation with all the electrons."}, "notes": ["A Bader charge is not an oxidation state: in a salt it's usually smaller, and in an alloy it also counts how the atoms share the space.", "Our own script averages the atoms' charges, and gives any maximum of the density on a bond between two like atoms of a non-metal or metalloid to those atoms.", "Electrons between the atoms, as in an electride, count as an atom's unless the density has a maximum there.", "The remaining notes are on the crystal's structure and ground state.", "r²SCAN puts the magnetic metals Cr, Fe and Co too low in energy beside many of their compounds, so one that has been made can seem unstable, most of all where that element is among its competing phases.", "r²SCAN can give a metal moments that are too large, or that the real one lacks, and can choose the wrong order."], "values": {"mean_charges_e": {"Fe": 0.36, "Co": -0.28, "Si": 0.11}, "mean_basin_volumes_Å3": {"Fe": 10.4, "Co": 11.4, "Si": 11.9}}, "structure": {"cell": {"a": 3.97, "b": 11.923, "c": 2.83}, "sites": [["Fe", "4i", 0, 0.3337, 0], ["Co", "2c", 0.5, 0, 0.5], ["Co", "4j", 0, 0.1653, 0.5], ["Si", "2a", 0, 0, 0]], "relaxed_in": "r²SCAN", "starting_structure": "a calculated one from the Alexandria database"}, "ground_state": {"method": "r²SCAN", "program": "our DFT code", "energy_above_hull_meV_per_atom": 43, "magnetic_order": "ferromagnetic"}, "run_times": {"this_property": ["Our DFT code, r²SCAN single point with Bader charges (6 atoms, 1,296 k-points, spin-polarised): 66 s on 4 vCPUs (AMD EPYC)."]}}